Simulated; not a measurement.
{"formula": "CaO3", "space_group": "Aea2", "property": "large polarons", "method": {"name": "r²SCAN, by Fröhlich's model and Feynman's solution of it, from the band masses, the Born charges and the vibrations at Γ", "program": "dft", "known_error": "In our tests on six simple semiconductors and halides, the electrons' coupling lay within 20% of the value that follows from measurements in five (listed by Devreese, arXiv:cond-mat/0004497) and was half of it in CuCl (whose measured phonon we took from memory), and holes, edges of d or f bands and compounds of Pb, Bi or Po weren't tested."}, "notes": ["Masses are in electron masses, at the polar phonons' energy from each band edge, and α is the Fröhlich coupling. The model leaves out short-range forces, which can trap a carrier whatever its α.", "Here k is in the reciprocal vectors of the cell that is given.", "The remaining notes are on the crystal's structure and ground state.", "The gap in r²SCAN is typically 20 to 30% too narrow, by our tests."], "caution": "Some of these results are doubtful; see the notes after them.", "values": {"electron_frohlich_coupling": 4.97, "electron_polaron_binding_meV": 225, "electron_polaron_mass_m_e": 6.5, "hole_frohlich_coupling": 5.7, "hole_polaron_binding_meV": null, "hole_polaron_mass_m_e": null, "mean_longitudinal_polar_phonon_meV": 42}, "structure": {"cell": {"a": 5.656, "b": 6.08, "c": 5.607}, "sites": [["Ca", "4a", 0, 0, 0], ["O", "4a", 0, 0, 0.468], ["O", "8b", 0.1319, 0.1465, 0.6217]], "relaxed_in": "r²SCAN", "starting_structure": "a calculated one from the Open Quantum Materials Database"}, "ground_state": {"method": "r²SCAN", "program": "dft", "energy_above_hull_meV_per_atom": 89, "magnetic_order": "none"}, "notes_on_the_results": {"notes": ["ε∞ is 3.01 and ε₀ is 8.80, and 1/ε∞ − 1/ε₀, as a mean over directions, is 0.216. The longitudinal polar modes that screen most lie between 15 and 57 meV. One mean stands for them only roughly.", "Electrons, at the zone-boundary point k = (0, 1, 0): the conductivity mass is 1.4, and α uses ⟨√m⟩² = 1.5. Summed over the polar modes, α is 4.97, and with a mean phonon of 42 meV the length √(ħ/2mω) is 7.7 Å. The polaron is bound by 225 meV, and its mass is 6.5.", "Holes, at the zone-boundary point k = (0, 1, 0): the conductivity mass is 2.0, and α uses ⟨√m⟩² = 2.0. Summed over the polar modes, α is 5.70, and with a mean phonon of 42 meV the length √(ħ/2mω) is 6.7 Å. The polaron is bound by 267 meV, and its mass is 11. The polaron's binding and mass count as no value, since so strongly coupled a carrier may well trap itself and hop, which a large polaron's model doesn't describe."]}, "run_times": {"this_property": ["r²SCAN DFPT Γ-point phonons, permittivity and Born charges with their ground state (8 atoms, 96 k-points, further k-points of its own for the field's response): 15 s on 16 vCPUs (AMD EPYC).", "r²SCAN single point with band energies (8 atoms, 96 k-points, bands at 56 k-points): 9 s on 4 vCPUs (AMD EPYC).", "Together these used 4.6 vCPU-minutes."]}}